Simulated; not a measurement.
{"formula": "Cs4KCuO2S", "space_group": "P4/mmm", "property": "electric field gradients and quadrupole couplings", "method": {"name": "r²SCAN+rVV10", "program": "dft", "known_error": "In our tests on 74 crystals, 83 quadrupole couplings of various elements lay typically 10% from the measured ones, and within 25% four times in five, though small ones can be far off."}, "notes": ["The gradients are for atoms at rest. Vzz is the tensor's principal value of largest size. A coupling is the size of eQVzz/h, for the isotope's tabulated quadrupole moment Q (Stone, IAEA, INDC(NDS)-0833, 2021).", "The remaining notes are on the crystal's structure and ground state.", "r²SCAN binds monovalent Cu in oxides too weakly against divalent Cu and the metal, by about 0.1 eV for each Cu atom in our test against measurement. So it makes Cu₂O unstable against CuO and Cu, though the real one is stable.", "r²SCAN+rVV10 puts Cu's and Ag's filled d levels too high, so such a compound's gap is typically 0.6 to 1.1 eV too narrow, and can close."], "values": {"sites": {"Cs": {"Vzz_1e21_V_per_m2": -19.8, "asymmetry": 0.33, "isotope": "133Cs", "quadrupole_coupling_size_MHz": 1.64, "highest_NQR_line_MHz": 0.347}, "K": {"Vzz_1e21_V_per_m2": -8.46, "asymmetry": 0.0, "isotope": "39K", "quadrupole_coupling_size_MHz": 12.3, "highest_NQR_line_MHz": 6.17}, "Cu": {"Vzz_1e21_V_per_m2": -11.1, "asymmetry": 0.0, "Vzz_axis": "along c (towards a neighbouring O)", "isotope": "63Cu", "quadrupole_coupling_size_MHz": 59.1, "highest_NQR_line_MHz": 29.5}, "O": {"Vzz_1e21_V_per_m2": 6.04, "asymmetry": 0.0, "isotope": "17O", "quadrupole_coupling_size_MHz": 3.74, "highest_NQR_line_MHz": 1.12}, "S": {"Vzz_1e21_V_per_m2": -1.77, "asymmetry": 0.0, "isotope": "33S", "quadrupole_coupling_size_MHz": 2.97, "highest_NQR_line_MHz": 1.48}}}, "structure": {"cell": {"a": 5.834, "c": 8.654}, "sites": [["Cs", "4i", 0, 0.5, 0.2525], ["K", "1a", 0, 0, 0], ["Cu", "1b", 0, 0, 0.5], ["O", "2g", 0, 0, 0.2941], ["S", "1c", 0.5, 0.5, 0]], "relaxed_in": "r²SCAN+rVV10", "starting_structure": "a calculated one from the Open Quantum Materials Database"}, "ground_state": {"method": "r²SCAN+rVV10", "program": "dft", "energy_above_hull_meV_per_atom": 48, "magnetic_order": "none"}, "notes_on_the_results": {"notes": ["By Löwdin's projections, Cu's d orbitals hold 9.54 electrons, and dxy + dx²−y² − (dxz + dyz)/2 − dz² is +0.37, with z along the axis of Vzz. These counts move charge from anions to cations, so they compare only between sites with like neighbours, and to about 0.03 electron. A positive imbalance makes Vzz more positive, but uneven p orbitals, which aren't counted, often outweigh it."]}, "run_times": {"this_property": ["r²SCAN+rVV10 single point with electric field gradients (9 atoms, 150 k-points): 20 s on 4 vCPUs (Intel Xeon).", "r²SCAN+rVV10 single point (9 atoms, 150 k-points): 17 s on 4 vCPUs (Intel Xeon).", "Together these used 2.5 vCPU-minutes."]}}